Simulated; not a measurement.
{"formula": "Yb(OH)2Cl", "space_group": "Pnma", "property": "relaxed structure and formation energy", "method": {"name": "r²SCAN+rVV10", "program": "our DFT code", "known_error": "On layered crystals in our tests, it missed measured formation enthalpies by 0.08 eV per atom and volumes by 1.9% on average. Its competing phases and elements may have used any of our builds. Put on one zero, their energies agreed within 0.13 meV per atom in nine of ten, but about one magnetic run in fifty ended in another state."}, "notes": ["The values with spin–orbit coupling rest on a further run, with no atom moved and the spins started along c. All the others leave it out. In our tests on six compounds, our DFT code and VASP differed by 0.01 eV per atom on average in the coupling's effect on the formation energy.", "The hull is built from a list of measured and predicted phases of these elements, in the same method. Most of those were relaxed by a learned potential and then loosely by DFT, which in a few left the potential's cell as it was.", "The formation energy leaves out zero-point energy, which matters with so much hydrogen.", "A label such as O1 counts that element's sites, in the structure's order.", "The formation energy is relative to fcc Yb, O₂ molecules, H₂ molecules and Cl₂ molecules.", "r²SCAN binds trivalent Yb too weakly, by about 0.6 eV for each Yb atom beyond its usual error, and divalent YbCl₂ by 0.4, in our tests against measurement. It also puts Yb's filled 4f levels too high, which narrows the gap of a compound of divalent Yb or closes it.", "Beside the open 4f shell of trivalent Ce, Eu or Yb, the gap in r²SCAN+rVV10 usually opens at the 4f levels, and was 4 to 8 times too narrow in our tests on five oxides.", "r²SCAN+rVV10 can choose the wrong magnetic order, or give one to a crystal that really has none."], "caution": "Some of these results are doubtful; see the notes after them.", "structure": {"cell": {"a": 12.559, "b": 3.53, "c": 6.111}, "sites": [["Yb", "4c", 0.0546, 0.25, 0.2485], ["O", "4c", 0.0453, 0.25, 0.6322], ["O", "4c", 0.4185, 0.25, 0.4986], ["H", "4c", 0.1165, 0.25, 0.6937], ["H", "4c", 0.3453, 0.25, 0.4484], ["Cl", "4c", 0.2869, 0.25, 0.8946]], "relaxed_in": "r²SCAN+rVV10", "before_relaxation": {"source": "a measured one from the Crystallography Open Database", "space_group": "Pnma", "cell": {"a": 12.638, "b": 3.556, "c": 6.221}, "sites": [["Yb", "4c", 0.0539, 0.25, 0.2501], ["O", "4c", 0.0455, 0.25, 0.635], ["O", "4c", 0.4197, 0.25, 0.504], ["H", "4c", 0.117, 0.25, 0.57], ["H", "4c", 0.344, 0.25, 0.46], ["Cl", "4c", 0.2873, 0.25, 0.8904]]}}, "values": {"formation_energy_eV_per_atom": -2.16, "energy_above_hull_meV_per_atom": 0, "cohesive_energy_eV_per_atom": 4.48, "band_gap_eV": 0.71, "gap_is_direct": false, "least_direct_gap_eV": 0.73, "density_g_per_cm3": 5.95, "volume_Å3_per_atom": 11.29, "magnetic_order": "antiferromagnetic", "kind_of_order_is_decided_in_this_method": false, "net_moment_μB_per_formula_unit": 0.0, "formation_energy_with_spin_orbit_eV_per_atom": -2.178, "band_gap_with_spin_orbit_eV": 0.76, "dimensions_of_bonding": 2, "is_polar": false, "nearest_neighbours_Å": {"O–H": 0.97, "Yb–O": 2.28, "H–Cl": 2.45}, "neighbours": {"Yb": "6 O (3 at 2.28, 1 at 2.35 and 2 at 2.36 Å) and 2 Cl at 2.81 Å [1 more Cl at 3.63 Å]", "O1": "1 H at 0.97 Å and 3 Yb (2 at 2.28 and 1 at 2.35 Å)", "O2": "1 H at 0.97 Å and 3 Yb (1 at 2.28 and 2 at 2.36 Å)", "H1": "1 O at 0.97 Å, facing 1 Cl at 2.47 Å (O–H···Cl 173°)", "H2": "1 O at 0.97 Å, facing 2 Cl at 2.45 Å (O–H···Cl 133°)", "Cl": "3 H (2 at 2.45 and 1 at 2.47 Å) (bonded to other atoms) and 2 Yb at 2.81 Å (Yb–Cl–Yb 78°)"}, "shortest_distances_of_other_pairs_Å": {"Yb–Yb": 3.53}, "lowest_mixture_of_other_formulas": [{"formula": "YbCl3·6H2O", "space_group": "P2/c", "share_of_atoms": 0.524, "formation_energy_eV_per_atom": -1.362, "structure_is_from": "the Materials Project"}, {"formula": "YbOCl", "space_group": "R-3m", "share_of_atoms": 0.286, "formation_energy_eV_per_atom": -3.15, "structure_is_from": "the Materials Project"}, {"formula": "YbO(OH)", "space_group": "P2_1/m", "share_of_atoms": 0.191, "formation_energy_eV_per_atom": -2.657, "structure_is_from": "the Materials Project"}], "energy_above_that_mixture_meV_per_atom": -40}, "measured": ["The calculation began from the structure of COD 4315701 (Zehnder et al., Inorganic Chemistry, 2010, doi:10.1021/ic901617c).", "Measured: volume 11.65 Å³/atom (140 K, diffraction)."], "notes_on_the_results": {"notes": ["DFT reaches this structure both by itself and after a learned potential has taken the relaxation's first steps. No distortion of lower symmetry was looked for, except any that an order of spins or orbitals brings, so the crystal may be unstable against one.", "Through its 6 O and 2 Cl, Yb shares faces with 2 Yb, and edges with 4 Yb.", "The strongest bonds, judged by their lengths, form layers, and the shortest contact between those is H–Cl at 2.45 Å. Between atoms other than H it is O–Cl at 3.19 Å.", "Another structure of this formula, a measured one (COD 4315698) in space group P2_1/m, lies 1 meV per atom above the crystal, which counts as a tie, and has nearly the same volume.", "The relaxed crystal is itself among the listed phases, one from the Materials Project, and the Materials Project or the COD lists a sample in its space group.", "The magnetic order is undecided, since the lowest states are too close to rank with confidence.", "The gap depends on the order: in r²SCAN+rVV10 and on the same k-points, another state, with a net moment of 0.5 μB per formula unit, has a gap that is 0.07 eV narrower.", "The band gap is indirect, from Γ to the zone-boundary point k = (0.5, 0.5, 0.5). The least direct gap lies at Γ. Here k is in the reciprocal axes of the conventional cell."]}, "run_times": {"relaxation_and_ground_state": ["Our DFT code, r²SCAN+rVV10 single point, 3 runs (24 atoms): from 15 s (64 k-points, light settings) to 23 s (36 k-points, spin-polarised) on 4 vCPUs (AMD EPYC), summing to 61 s.", "Our DFT code, r²SCAN+rVV10 single point, 16 runs (spin-polarised): from 11 s (24 atoms, 64 k-points, light settings) to 26 s (48 atoms, 32 k-points, light settings) on 16 vCPUs (AMD EPYC), summing to 5.0 min.", "Our DFT code, r²SCAN+rVV10 relaxation, 5 runs (24 atoms, spin-polarised): from 22 s (36 k-points, 8 steps) to 42 s (162 k-points, 2 steps) on 16 vCPUs (AMD EPYC), summing to 2.5 min.", "Our DFT code, r²SCAN+rVV10 single point with band energies, 3 runs (24 atoms, spin-polarised): from 28 s (40 k-points, bands at 13 k-points) to 53 s (162 k-points, bands at 115 k-points) on 16 vCPUs (AMD EPYC), summing to 1.9 min.", "Our DFT code, r²SCAN+rVV10+SOC single point with band energies (24 atoms, 40 k-points, bands at 13 k-points): 40 s on 16 vCPUs (AMD EPYC).", "Together these used 2.8 vCPU-hours."]}}